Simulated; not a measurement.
{"formula": "Rb4Mg3H10", "space_group": "I4/mmm", "property": "relaxed structure and formation energy", "method": {"name": "r²SCAN", "program": "dft", "known_error": "On compounds other than oxides and halides in our tests, it missed measured formation enthalpies by 0.06 eV per atom and volumes by 1.6% on average. Its competing phases and elements may have used any of our builds. Put on one zero, their energies agreed within 0.13 meV per atom in nine of ten, but about one magnetic run in fifty ended in another state."}, "notes": ["A learned potential took the relaxation's first steps, and DFT finished it. No distortion of lower symmetry was looked for, except any that an order of spins or orbitals brings, so the crystal may be unstable against one.", "The hull is built from a list of measured and predicted phases of these elements, in the same method. Most of those were relaxed by a learned potential and then loosely by DFT, which in a few left the potential's cell as it was.", "The formation energy leaves out zero-point energy, which matters with so much hydrogen.", "A label such as Rb1 counts that element's sites, in the structure's order.", "The formation energy is relative to bcc Rb, hcp Mg and H₂ molecules.", "The gap in r²SCAN is typically 20 to 30% too narrow, by our tests."], "structure": {"cell": {"a": 4.117, "c": 30.527}, "sites": [["Rb", "4e", 0, 0, 0.2991], ["Rb", "4e", 0, 0, 0.4332], ["Mg", "2a", 0, 0, 0], ["Mg", "4e", 0, 0, 0.1341], ["H", "4c", 0, 0.5, 0], ["H", "4e", 0, 0, 0.0669], ["H", "4e", 0, 0, 0.1991], ["H", "8g", 0, 0.5, 0.1341]], "relaxed_in": "r²SCAN", "before_relaxation": {"source": "a calculated one from the Alexandria database", "space_group": "I4/mmm", "cell": {"a": 4.12, "c": 30.515}, "sites": [["Rb", "4e", 0, 0, 0.299], ["Rb", "4e", 0, 0, 0.433], ["Mg", "2a", 0, 0, 0], ["Mg", "4e", 0, 0, 0.1343], ["H", "4c", 0, 0.5, 0], ["H", "4e", 0, 0, 0.067], ["H", "4e", 0, 0, 0.1996], ["H", "8g", 0, 0.5, 0.1343]]}}, "values": {"formation_energy_eV_per_atom": -0.328, "energy_above_hull_meV_per_atom": 6, "cohesive_energy_eV_per_atom": 2.18, "band_gap_eV": 3.43, "gap_is_direct": false, "least_direct_gap_eV": 4.21, "density_g_per_cm3": 2.73, "volume_Å3_per_atom": 15.22, "magnetic_order": "none", "dimensions_of_bonding": 3, "is_polar": false, "nearest_neighbours_Å": {"Mg–H": 1.98, "Rb–H": 2.9}, "neighbours": {"Rb1": "9 H (4 at 2.90, 4 at 2.91 and 1 at 3.05 Å)", "Rb2": "12 H (4 at 2.90 and 8 at 2.91 Å) [RbH₁₂ cuboctahedron]", "Mg1 and Mg2": "6 H at 1.98 to 2.06 Å [MgH₆ octahedron]", "H1, H2 and H4": "2 Mg at 2.04 to 2.06 Å (180° apart) and 4 Rb at 2.90 to 2.91 Å", "H3": "1 Mg at 1.98 Å and 5 Rb (4 at 2.91 and 1 at 3.05 Å)"}, "shortest_distances_of_other_pairs_Å": {"Rb–Mg": 3.55}, "lowest_mixture_of_other_formulas": [{"formula": "RbMgH3", "space_group": "P6_3/mmc", "share_of_atoms": 0.588, "formation_energy_eV_per_atom": -0.337, "structure_is_from": "the Materials Project"}, {"formula": "Rb2MgH4", "space_group": "I4/mmm", "share_of_atoms": 0.412, "formation_energy_eV_per_atom": -0.327, "structure_is_by_analogy": true}], "energy_above_that_mixture_meV_per_atom": 5}, "notes_on_the_results": {"notes": ["Through its 6 H, Mg1 shares corners with 6 Mg (Mg–H–Mg 180°). Through its 6 H, Mg2 shares corners with 5 Mg (Mg–H–Mg 180°). That count leaves out Rb.", "The crystal lies 6 meV per atom above another structure of this formula, one from the Materials Project in space group Cmce. That structure has a formation energy of −0.334 eV per atom and 16.7 Å³ per atom, and is listed with 34 atoms in its primitive cell. On its own mesh of k-points, that structure's gap is 4.0 eV in r²SCAN. The Materials Project or the COD lists a sample in that space group.", "No moments survive from a start with parallel spins.", "The band gap is indirect, from Γ to the zone-boundary point k = (0.5, 0.5, 0). The least direct gap lies at a point near k = (0.51, 0, 0.15). Here k is in the reciprocal axes of the conventional cell."]}, "run_times": {"relaxation_and_ground_state": ["The learned potential PET-MAD, first guess at the structure, which DFT may not use (17 atoms): 10 s on 4 vCPUs (Intel Xeon).", "r²SCAN single point, 2 runs (17 atoms): 14 s (243 k-points) and 29 s (49 k-points, spin-polarised) on 4 vCPUs (Intel Xeon).", "r²SCAN relaxation (17 atoms, 49 k-points, 5 steps): 27 s on 4 vCPUs (Intel Xeon).", "r²SCAN single point with band energies, 3 runs (17 atoms, 49 k-points): from 10 s (bands at 11 k-points) to 28 s (bands at 34 k-points) on 4 vCPUs (Intel Xeon), summing to 49 s.", "Together these used 8.6 vCPU-minutes."]}}